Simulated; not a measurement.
{"formula": "Co3Se4O10Cl2", "space_group": "C2/m", "property": "surface energy and band edges", "of": {"face": "(0 2 1)", "termination": "O (out of SeO), with Se (out of SeO) at 0.41 Å, CoO2Cl at 1.26 Å, O at 1.68 Å, Se at 1.96 Å and O at 2.30 Å beneath it as cut"}, "method": {"name": "r²SCAN+U (U = 2.3 eV on Co) on a slab", "program": "dft"}, "notes": ["The cut isn't flat, but goes round some atoms.", "The cut breaks 3.1 Co–Cl (2.52 to 2.53 Å) and 3.1 Co–O (2.10 to 2.11 Å) bonds per nm², for the two new faces together.", "In the slab, the orbitals that have a U started from the crystal's own filling. The free atoms were slightly shaken. The outer ions' other fillings weren't searched, and one may lie lower.", "The slab is bare and stoichiometric. A learned potential (PET-OMat) chose its cut and starting positions, from which r²SCAN+U relaxed it.", "The remaining notes are on the crystal's structure and ground state.", "In our tests on oxides, the gap in r²SCAN with a U missed measured ones by 0.5 eV on average, and was about as often too wide as too narrow.", "r²SCAN+U can choose the wrong magnetic order, or give one to a crystal that really has none."], "caution": "Some of these results are doubtful; see the notes after them.", "structure": {"cell": {"a": 7.261, "b": 13.992, "c": 5.88, "beta": 107.32}, "sites": [["Co", "2a", 0, 0, 0], ["Co", "4h", 0, 0.1285, 0.5], ["Se", "8j", 0.1521, 0.3386, 0.7749], ["Cl", "4i", 0.2103, 0, 0.7482], ["O", "4h", 0, 0.387, 0.5], ["O", "8j", 0.1403, 0.1085, 0.2363], ["O", "8j", 0.1877, 0.2253, 0.7126]], "relaxed_in": "r²SCAN+U (U = 2.3 eV on Co)", "starting_structure": "a calculated one from the Materials Project", "slab": {"atoms": 57, "thickness_A": 13.1, "surface_cell": {"a": 7.26, "b": 9.16, "gamma": 101.8}}}, "values": {"surface_energy_J_per_m2": null, "ionisation_energy_eV": null, "electron_affinity_eV": null}, "ground_state": {"method": "r²SCAN+U", "program": "dft", "energy_above_hull_meV_per_atom": 0, "magnetic_order": "ferrimagnetic"}, "notes_on_the_results": {"notes": ["The slab, or the cell that it's set against, may not have kept the crystal's state of spins and orbitals. So its figures are unreliable, and none is given as a value."], "on_the_method": {"known_error": "None applies, since it gives no value."}}, "run_times": {"this_property": ["The learned potential PET-OMat, first guess at the structure, which DFT may not use (19 atoms): 8 s on 4 vCPUs (Intel Xeon).", "The learned potential PET-OMat, screening and relaxations of candidate slabs, 3 runs (at most 96 atoms): from 97 s (1 face) to 6.6 min (13 faces) on 16 vCPUs, summing to 13 min.", "r²SCAN+U relaxation in a fixed cell, 10 runs (spin-polarised): from 60 s (19 atoms, 54 k-points, 7 steps) to 28 min (95 atoms, 9 k-points, cell with vacuum, 6 steps) on 16 vCPUs, summing to 84 min.", "r²SCAN+U single point, 10 runs (spin-polarised): from 31 s (19 atoms, 54 k-points) to 4.4 min (57 atoms, 12 k-points, cell with vacuum) on 16 vCPUs (Intel Xeon), summing to 21 min.", "r²SCAN+U single point, 2 runs (19 atoms, spin-polarised): 77 s (45 k-points) and 86 s (48 k-points) on 4 vCPUs (Intel Xeon).", "r²SCAN+U single point with band energies, 2 runs (spin-polarised, cell with vacuum): 4.9 min (57 atoms, 12 k-points, bands at 29 k-points) and 5.5 min (95 atoms, 9 k-points, bands at 20 k-points) on 16 vCPUs (Intel Xeon).", "r²SCAN+U single point with band energies, 2 runs (19 atoms, 24 k-points, bands at 1 k-point, spin-polarised): 39 s each on 4 vCPUs (Intel Xeon).", "HSE06 single point with band energies (19 atoms, 24 k-points, bands at 3 k-points, spin-polarised): 2.9 min on 16 vCPUs (Intel Xeon).", "HSE06 single point, with its SCF unconverged, 2 runs (38 atoms, 6 k-points, spin-polarised, cell with vacuum): 7.0 to 15 min each on 16 vCPUs (Intel Xeon).", "Together these used 41 vCPU-hours.", "These runs were for 4 cuts of its faces together."]}}